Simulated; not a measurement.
{"formula": "La3BiO", "space_group": "Pm-3m", "property": "magnetic ground state among collinear orders", "method": {"name": "r²SCAN+rVV10", "program": "dft", "known_error": "On metals with no moment on V to Ni or in an f shell in our tests, it told rightly whether a magnet has a net moment or is an antiferromagnet in 4 of 7, gave moments to 7 of 18 that have no magnetic order, and made weak magnets' moments several times too large. Its competing phases and elements may have used one too. Put on one zero, their energies agreed within 0.13 meV per atom in nine of ten, but about one magnetic run in fifty ended in another state."}, "notes": ["The values leave out spin–orbit coupling."], "values": {"magnetic_order": "none", "kind_of_order_is_decided_in_this_method": true, "net_moment_μB_per_formula_unit": 0.0}, "structure": {"cell": {"a": 5.046}, "sites": [["La", "3c", 0, 0.5, 0.5], ["Bi", "1a", 0, 0, 0], ["O", "1b", 0.5, 0.5, 0.5]], "relaxed_in": "r²SCAN+rVV10", "starting_structure": "a calculated one from the Alexandria database"}, "ground_state": {"method": "r²SCAN+rVV10", "program": "dft", "energy_above_hull_meV_per_atom": 98}, "notes_on_the_results": {"notes": ["No lower state came from starting with parallel or opposed spins. The first, coarse run had moments, which died in the relaxation."]}}